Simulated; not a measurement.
{"formula": "UO2", "space_group": "Fm-3m", "property": "relaxed structure and ground state", "method": {"name": "BEEF-vdW", "program": "VASP 6.6.1", "in_general": "The crystal is relaxed with density functional theory in VASP, a plane-wave PAW code, using BEEF-vdW, a nonlocal van der Waals functional that was trained on molecules, solids and surfaces, with spin. DFT starts from a learned potential's guess (PET-MAD or PET-OMat) where that lies near the starting structure, and from the starting structure too where the guess goes far. A few collinear magnetic orders are tried wherever a moment survives, and the relaxation keeps the starting symmetry unless such an order lowers it. All this is at 0 K, for perfectly ordered crystals, without zero-point energy, spin–orbit coupling or a Hubbard U. VASP gives the energies, forces and stresses, and our own optimiser moves the atoms and the cell, with the stress corrected for the finite cutoff.", "caveats": ["The moments on uranium are the spins alone, without the orbital moment, which opposes the spin and is usually as large or larger. The real moments on uranium, and their order, may be quite different, or they may vanish.", "The ground state's runs didn't search the filling of the open d or f shell, so a state of lower energy, perhaps with a gap, may have been missed."]}, "notes": ["The moments on uranium are the spins alone, without the orbital moment, which opposes the spin and is usually as large or larger. The real moments on uranium, and their order, may be quite different, or they may vanish.", "Uranium has no stable isotope, so this crystal is radioactive."], "caution": "Some of these results are doubtful; see the notes after them.", "values": {"volume_Å3_per_atom": 13.54, "density_g_per_cm3": 11.04, "formation_energy_eV_per_atom": -3.36, "band_gap_eV": 0.0, "magnetic_order": "ferromagnetic", "net_spin_moment_μB_per_formula_unit": 2.0, "largest_atomic_spin_moment_μB": 1.77}, "structure": {"cell": {"a": 5.457}, "sites": [["U", "4a", 0, 0, 0], ["O", "8c", 0.25, 0.25, 0.25]], "relaxed_in": "BEEF-vdW", "starting_structure": "a measured one from the Crystallography Open Database", "before_relaxation": {"space_group": "Fm-3m", "cell": {"a": 5.468}, "sites": [["U", "4a", 0, 0, 0], ["O", "8c", 0.25, 0.25, 0.25]]}}, "measured": ["Measured at an unlisted temperature: a = 5.468 Å (Wyckoff, Crystal Structures, volume 1, 1963; COD 9009049). The relaxed volume is 0.6% smaller."], "notes_on_the_results": {"notes": ["Relaxed UO₂: space group Fm-3m, 3 atoms in the primitive cell, 13.54 Å³ per atom, 11.04 g/cm³", "Neighbours: U has 8 O at 2.36 Å [UO₈ cube]. O has 4 U at 2.36 Å. The shortest U–U distance is 3.86 Å.", "Formation energy: −3.360 eV per atom, from α-U (space group Cmcm) and O₂ molecules.", "Magnetism: ferromagnetic, with a net moment of 2.00 μB per formula unit (μ₀M = 0.574 T). The moments within atomic spheres, whose radii are about 0.4 of each atom's shortest bond and so grow with it, are U 1.77, O −0.07 μB.", "This is the lowest state found from 15 collinear starts. On the structure relaxed from parallel spins, rougher runs with fewer k-points give the states these energies in meV per U, by the share of U–U pairs that are opposed: parallel, 0; 1/4 at 3.86 Å and half at 5.46 Å, +17.1; 2/3 at 3.86 Å and 1/3 at 5.46 Å, +87; half at 3.86 Å and all at 5.46 Å, +92. With each relaxed and with the full k-points, the best other state lies 8.4 meV per U higher. The best other state turns over less often than the simplest orders do, as with two layers up and two down, or unevenly, as with one spin in four. The lowest of those simplest orders lies at +76 meV per U with the full k-points. The list leaves out further states, from +96 up.", "Band gap (BEEF-vdW): none, so it is a metal. The density of states at the Fermi level, averaged over about 0.1 eV, is 1.96 per eV per atom. Its spin polarisation is 100%, in favour of the majority spin. It is a half-metal: the minority spin has a gap of 3.99 eV, with the Fermi level 3.27 eV above the gap's lower edge. But BEEF-vdW puts the filled 5f levels of uranium too high and the empty ones too low, which can close a gap, and makes what is said of the two spins unreliable. Such salts are usually insulators, so the real crystal may well have a gap."], "on_the_method": {"caveats": ["Band gap (BEEF-vdW): none, so it is a metal. The density of states at the Fermi level, averaged over about 0.1 eV, is 1.96 per eV per atom. Its spin polarisation is 100%, in favour of the majority spin. It is a half-metal: the minority spin has a gap of 3.99 eV, with the Fermi level 3.27 eV above the gap's lower edge. But BEEF-vdW puts the filled 5f levels of uranium too high and the empty ones too low, which can close a gap, and makes what is said of the two spins unreliable. Such salts are usually insulators, so the real crystal may well have a gap."]}}, "run_times": {"this_calculation": ["VASP, BEEF-vdW single point, 21 runs: from 12 s (3 atoms, 7×7×7 k-mesh, light settings) to 15 min (12 atoms, 128 k-points, spin-polarised, light settings) on 16 vCPUs, summing to 58 min.", "The learned potential PET-OMat, finite-difference Hessian to precondition DFT's relaxation, 4 runs: from 9 s to 11 s (both of those: 3 atoms) on 4 vCPUs (AMD EPYC), summing to 40 s.", "VASP, BEEF-vdW relaxation, 5 runs (spin-polarised): from 50 s (3 atoms, 8×8×8 k-mesh, 3 steps) to 5.8 min (12 atoms, 128 k-points, 4 steps) on 16 vCPUs, summing to 15 min.", "VASP, BEEF-vdW single point with band energies (3 atoms, 16×16×16 k-mesh, bands at 130 k-points, spin-polarised): 72 s on 16 vCPUs (Intel Xeon).", "Together these used 20 vCPU-hours."]}}